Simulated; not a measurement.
{"formula": "Hf4Co3Ni", "space_group": "R-3m", "property": "magnetic ground state among collinear orders", "method": {"name": "r²SCAN", "program": "dft", "known_error": "On metals of V to Ni other than oxides and halides in our tests, it told rightly whether a magnet has a net moment or is an antiferromagnet in 82 of 96, made strong magnets' net moments 14% too large on average, and gave moments to 13 of 22 that have no magnetic order. Its competing phases and elements may have used any of our builds. Put on one zero, their energies agreed within 0.13 meV per atom in nine of ten, but about one magnetic run in fifty ended in another state."}, "notes": ["The moments are spins alone, and a site's is that within a sphere whose radius is about 0.4 of its atom's shortest bond.", "A label such as Hf1 counts that element's sites, in the structure's order.", "The values with spin–orbit coupling rest on a further run, with no atom moved and the spins started along c. All the others leave it out.", "The polarisation is averaged over about 0.1 eV.", "Moments that are too large can reverse the polarisation's sign, as they do in iron.", "r²SCAN puts the magnetic metals Cr, Fe and Co too low in energy beside many of their compounds, so one that has been made can seem unstable, most of all where that element is among its competing phases.", "In our tests r²SCAN made most magnetic metals' net moments too large, a few by over half. A weak moment can be several times too large, and even a large one may not be real."], "caution": "Some of these results are doubtful; see the notes after them.", "structure": {"cell": {"a": 4.481, "c": 21.935}, "sites": [["Hf", "6c", 0, 0, 0.125], ["Hf", "6c", 0, 0, 0.3753], ["Co", "3a", 0, 0, 0], ["Co", "6c", 0, 0, 0.2502], ["Ni", "3b", 0, 0, 0.5]], "relaxed_in": "r²SCAN", "starting_structure": "a calculated one from the Alexandria database"}, "values": {"magnetic_order": "ferrimagnetic", "kind_of_order_is_decided_in_this_method": true, "net_moment_μB_per_formula_unit": 2.02, "magnetisation_T": 0.18, "site_moments_μB": {"Hf1": -0.2, "Hf2": -0.18, "Co1": 1.43, "Co2": 1.42, "Ni": -0.51}, "spin_polarisation_at_fermi_level_percent": 11, "with_spin_orbit": {"sizes_of_spin_moments_μB": {"Hf": 0.18, "Co": 1.42, "Ni": 0.51}, "net_spin_moment_μB_per_formula_unit": 2.07}, "without_it_on_the_same_k_points": {"sizes_of_spin_moments_μB": {"Hf": 0.19, "Co": 1.42, "Ni": 0.52}, "net_spin_moment_μB_per_formula_unit": 2.04}, "list_of_orders": [{"order": "the ground state's order (spins opposed in none of the Co1–Co2 pairs at 3.17 Å and all of the Co2–Ni pairs at 3.17 Å)", "energy_meV_per_magnetic_atom": 0}, {"order": "spins opposed in none of the Co1–Co2 pairs at 3.17 Å and half of the Co2–Ni pairs at 3.17 Å (0.3 μB on Ni)", "energy_meV_per_magnetic_atom": 10.9}, {"order": "spins opposed in 1/3 of the Co1–Co2 pairs at 3.17 Å and 2/3 of the Co2–Ni pairs at 3.17 Å", "energy_meV_per_magnetic_atom": 49}, {"order": "spins opposed in all of the Co1–Co2 pairs at 3.17 Å and all of the Co2–Ni pairs at 3.17 Å", "energy_meV_per_magnetic_atom": 71}]}, "ground_state": {"method": "r²SCAN", "program": "dft", "energy_above_hull_meV_per_atom": 48}, "notes_on_the_results": {"notes": ["By their coarse meshes of k-points, the list's energies can be several meV off.", "Spins are opposed in all of the Co2–Ni pairs at 3.17 Å and in all of the Co1–Ni pairs at 4.48 Å.", "This is the lowest state found from 11 collinear starts. The list's distances and energies, per Co or Ni atom, are from rougher runs with fewer k-points, on the structure relaxed from parallel spins. Some spins of a parallel start turned over by themselves, so there is no relaxed parallel state to compare with. The list leaves out further states, from +58 up."]}}